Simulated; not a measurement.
{"formula": "La2NbO5", "space_group": "Pnma", "property": "vacancy", "of": {"defect": "La vacancy", "charge": 0}, "method": {"name": "r²SCAN supercell, relaxed in a fixed cell", "program": "dft", "known_error": "In 25 pure metals the vacancy's energy was 0.3 eV from the measured one on average and up to 1.1 eV off; no alloy or metallic compound was checked, and of magnetic compounds only two oxides, whose O vacancies were 0.3 and 0.9 eV too high."}, "notes": ["An element's sites are numbered in the order in which the structure lists them.", "The remaining notes are on the crystal's structure and ground state.", "Without a U, r²SCAN can turn an insulating oxide or halide with moments into a metal.", "r²SCAN can give a metal moments that are too large, or that the real one lacks, and can choose the wrong order."], "caution": "The crystal's structure or ground state is in some doubt; see the notes after the results.", "values": {"formation_energy_with_its_atom_put_in_its_element_eV": null, "element_as": null, "change_of_net_moment_muB": null}, "structure": {"cell": {"a": 11.217, "b": 3.98, "c": 11.443}, "sites": [["La", "4c", 0.0984, 0.25, 0.2218], ["La", "4c", 0.1278, 0.25, 0.5717], ["Nb", "4c", 0.1832, 0.25, 0.881], ["O", "4c", 0.0397, 0.25, 0.7915], ["O", "4c", 0.2333, 0.25, 0.0442], ["O", "4c", 0.2633, 0.25, 0.3826], ["O", "4c", 0.2818, 0.25, 0.7382], ["O", "4c", 0.4969, 0.25, 0.0964]], "relaxed_in": "r²SCAN", "starting_structure": "a calculated one from the Alexandria database"}, "ground_state": {"method": "r²SCAN", "program": "dft", "energy_above_hull_meV_per_atom": 91, "magnetic_order": "ferromagnetic", "kind_of_order_is_decided_in_this_method": false}, "notes_on_the_results": {"notes": ["Its energy isn't settled. Of the 56 atoms over 5.0 Å away, it moves 3 by more than the 0.5 Å that is allowed. The largest such move is O's 0.77 Å, so the supercell may be too small for it, or the crystal unstable. The crystal itself has a lower form, into which the defect lets it relax. With the atom put back, the supercell of 96 atoms relaxes to 13 meV per atom under the crystal, or 1.22 eV in all. There O has moved furthest, by 0.75 Å, and to within 0.1 Å the space group is Pm. In a supercell of 96 atoms that repeats every 11.2 Å, the calculation gave 2.61 eV for the vacancy on La2, against double hcp La (space group P6_3/mmc). The vacancy is set against the supercell relaxed without it, which lies 1.22 eV under the undistorted crystal. The cell's net moment changed by −8.98 μB. A lone vacancy's energy in this crystal may be very different, so nothing here counts as a value. A learned potential (PET-OMat) gave DFT its first guess.", "The remaining notes are on the crystal's structure and ground state.", "The magnetic order is undecided, since the lowest states are too close to rank with confidence."]}, "run_times": {"this_property": ["The learned potential PET-OMat, relaxations of a supercell with a vacancy (95 atoms, 2 defect positions): 3.8 min on 16 vCPUs (AMD EPYC).", "r²SCAN relaxation in a fixed cell, 4 runs (3×3×3 k-mesh, spin-polarised): from 13 min (95 atoms, 10 steps) to 15 min (96 atoms, 17 steps) on 16 vCPUs (AMD EPYC), summing to 56 min.", "r²SCAN single point, 3 runs (spin-polarised): from 26 s (32 atoms, 81 k-points) to 4.6 min (95 atoms, 3×3×3 k-mesh) on 16 vCPUs (AMD EPYC), summing to 6.1 min.", "r²SCAN single point, 2 runs (96 k-points, spin-polarised): 5.8 min (95 atoms) and 6.7 min (96 atoms) on 32 vCPUs (AMD EPYC).", "Together these used 24 vCPU-hours.", "Its runs, timed or not, include those on the perfect crystal, but not any shared ones behind its element's energy."]}}